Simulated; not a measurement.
{"formula": "RaZn2O3", "space_group": "I4/mmm", "property": "refractive index and optical absorption", "method": {"name": "r²SCAN by independent particles, moved to HSE06's gap, without excitons, local fields, phonons or spin–orbit coupling", "program": "dft", "known_error": "In our tests on 54 crystals with direct gaps over 1.2 eV, it missed the refractive index measured below the gap by 3% on average, while Abbe numbers were about a quarter too high, and absorption near the edge was often only half the measured."}, "notes": ["The onsets share the error of HSE06's gap. In our tests on 31 oxides and halides of Zn, Cd, Ga, In, Ge, Sn or Sb, HSE06's gap was nearly always narrower than the measured one, by 0.55 eV on average.", "The remaining notes are on the crystal's structure and ground state.", "Nearly all the compounds of Ra from which the hull is built are copies of like elements' compounds, so a missing competing phase is likelier than usual.", "The gap of an oxide of Zn, Cd, In or tetravalent Sn in r²SCAN is often half the real one."], "values": {"refractive_index_at_long_wavelengths": 2.03, "electronic_permittivity": 4.12, "refractive_index_at_589_nm": 2.08, "refractive_index_at_589_nm_by_polarisation": {"across c": 2.09, "along c": 2.07}, "birefringence_at_long_wavelengths": 0.011, "birefringence_at_589_nm": 0.015, "abbe_number": 27, "onset_of_direct_absorption_at_1_per_μm_eV": 3.47, "onset_above_band_gap_eV": 0.84, "onset_of_direct_absorption_at_10_per_μm_eV": 4.63, "direct_absorption_at_589_nm_per_μm": 0, "efficiency_of_an_ideal_solar_cell_0.5_μm_thick_by_direct_absorption_percent": 1.1}, "structure": {"cell": {"a": 3.989, "c": 10.444}, "sites": [["Ra", "2a", 0, 0, 0], ["Zn", "4e", 0, 0, 0.3101], ["O", "2b", 0, 0, 0.5], ["O", "4d", 0, 0.5, 0.25]], "relaxed_in": "r²SCAN", "starting_structure": "a guess, made by putting other elements into another crystal's structure, with its cell estimated from like compounds, by learned potentials and a fit to DFT's volumes"}, "ground_state": {"method": "r²SCAN", "program": "dft", "energy_above_hull_meV_per_atom": 44, "magnetic_order": "none"}, "notes_on_the_results": {"notes": ["Every transition is moved up by 1.02 eV, which makes the least direct gap 3.35 eV, as in HSE06. The band gap in HSE06 is 2.63 eV, and without phonons nothing is absorbed between the two.", "The transition across r²SCAN's least direct gap, at Γ, is allowed: its Kane energy 2|p|²/m is 1.93 eV, as a mean over polarisations (0.00 across c and 5.8 along c).", "Some polarisation reaches 1 per μm at 3.37 eV, and at 3.65 eV all of them do, a spread of 0.28 eV. By axis, it is first reached at 3.65 eV across c and 3.37 eV along c.", "Up to 10 eV, the mean ε₂, smoothed by 0.1 eV, has a peak of 5.3 at 8.2 eV.", "Sunlight (AM1.5G) offers 4.7 mA/cm² above the band gap of 2.63 eV, of which a film 500 nm thick on a mirror, with no reflection at its front, absorbs 0.5 by direct transitions. With only the radiative loss of a perfect absorber with that gap, a film's efficiency would be 1.1%. With so indirect a gap a real film also absorbs with a phonon's help, as silicon does, and could be far more efficient."]}, "run_times": {"this_property": ["HSE06 single point with band energies (6 atoms, 147 k-points, bands at 2 k-points): 13 s on 16 vCPUs (Intel Xeon).", "r²SCAN single point with independent-particle optics, 2 runs (6 atoms, 200 k-points): 7 s (1 k-point for the optics, 15 empty bands) and 83 s (24 empty bands, k·p interpolation between the k-points) on 4 vCPUs (Intel Xeon).", "Together these used 9.5 vCPU-minutes."]}}